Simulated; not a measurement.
{"what": "The least recoil energy that knocks F off a surface, as in sputtering and in the ion step of plasma atomic layer etching", "surface": "bare Ge(100), with buckled dimers (p(2×2)), then modified (added F: 12 in the cell, or 9.4 per nm²)", "kick": "It's given to the F atom, along the outward normal.", "series": "Other records change the material, its ending, the modifier, its coverage, the kicked atoms or the angle.", "method": "Born–Oppenheimer molecular dynamics in plane-wave PAW DFT, with r²SCAN in VASP, a cutoff of 400 eV and no dipole correction. It has a shifted 2×2 mesh, Gaussian smearing of 0.08 eV, whose free energy it follows, and the PAW files F, Ge and H.", "search": "The kicked atoms are given one common velocity, and the rest start still, at 0 K. Velocity Verlet moves them on VASP's forces, with no thermostat and a time step that keeps each move under about 0.1 Å. As bonds stretch, the electrons are solved again from spin-polarised starts, and a lower state is taken. A trial near the threshold then goes back to about where that state became the lower. The energy that it still gains is added to the outward motion of the kicked atoms and their ligands. A trial ends once the leading atom has turned back, or has come clear, with whatever it carries, by 2.5 Å more than the covalent radii's sum and at least 4 Å, or by 0.8 Å less once it's over the whole slab and pulled by under 0.2 eV/Å. One that does neither in 1.6 ps or 700 steps, or that nears the slab's next image, counts as not leaving. One that is clear counts as leaving if it has energy to spare. That is its kinetic energy along the normal, less the binding that remains and the numerical drift of the total energy, of which a hot molecule, or one with atoms that weren't kicked, is charged only its rise's share. The binding comes from the slab and the fragment calculated apart, each neutral and as it stands. Kicks are tried until one that takes it off and one that doesn't lie within 6%. That assumes that a stronger kick never does less, which can fail where the atom runs into others or can take them with it. Where that seemed likely, a weaker kick was tried too.", "limits": "This is one site and one direction, and counts only the first flight. What leaves is taken to be neutral, and the electrons stay in their lowest state that was found. Their total spin is free to change, which a real flight may be too quick for, and would then cost more. There are no vibrations, which would spread the threshold, and no spin–orbit coupling, which would lower it for a heavy open-shell atom. It isn't the ion energy at which sputtering begins, since an ion passes on only part of its energy, and that has to be turned outwards.", "check_against_measurements": "Three thresholds in r²SCAN were checked against electron-beam damage. A threshold's largest part is the energy to free an atom, which was checked by 24 elements' cohesive energies, without zero-point or spin–orbit terms. In r²SCAN those are a mean of 0.36 eV (6%) off, and the differences between elements 0.51 eV (25%), of which 94% have the right sign. The three thresholds meet the marks that were set beforehand, but those differences miss theirs, of 20%, so a comparison between elemental solids is rough. Its bonds to other elements weren't checked.", "slab": "F₁₂Ge₅₆H₁₆, over 128 Å². The slab was cut from the bulk crystal, with 7 atomic layers and an H-capped back. The lowest 2 layers and their H are held. Of the surface before its modification: The p(2×2) buckling stands in for the real face's closely related c(4×2). The modified layer is the lowest, in r²SCAN+rVV10 in our DFT code, of those that learned potentials proposed after 11,218 trial structures. A plasma leaves a layer that is less ordered, and often thicker. Its lattice is r²SCAN+rVV10's, from our DFT code. Its free atoms were relaxed in r²SCAN in VASP, to a largest force of 0.03 eV/Å.", "threshold_in_r²SCAN": {"eV": 5.32, "between_eV": [5.128, 5.41], "found": "where the spare energy vanishes, by interpolation", "the_F_leaves_just_above_it_as": "F", "ratio_to_the_frozen_removal_energy": 1.07}, "the_kicked_atoms": {"about": "In r²SCAN, before the kick. Bonds are judged by distance, up to 1.25 times the covalent radii's sum, but none is counted between a compound's cations, and only one for an H on a non-metal. Bader's charges scatter by about 0.1 e between like atoms, and divide a bond between the host's own atoms unreliably.", "kicked_mass_Da": 19.0, "depth_of_the_F_under_the_highest_atom_Å": 0.0, "bonds_to_the_rest_Å": {"F–Ge": [1.73]}, "Bader_charges_e": {"the_kicked_F": -0.63, "mean_of_the_atoms_that_hold_it": {"Ge": 1.29}}, "the_slab's_gap_on_these_k_points_eV": 1.41}, "frozen_removal_energy": {"about": "The energy to take the kicked atoms far away with every atom frozen, theirs and the slab's, as single points on the r²SCAN structure. The slab and the free atoms are each neutral, and each the lowest that a few starting spins led to. The other methods start from r²SCAN's electronic states, and only rVV10 has long-range dispersion. Nothing relaxes, so it's more than a desorption energy.", "eV": {"r²SCAN": 4.95, "r²SCAN+rVV10": 5.0, "PBEsol": 5.25, "RPBE": 4.66, "HSE06": 4.77}, "the_methods": "agree that it costs energy", "spread_eV": 0.58, "spread_%_of_r²SCAN's": 11.8, "moments_in_r²SCAN_μB": {"free F": 1, "the slab that is left": 1.0}}, "trials_in_r²SCAN": [{"kick_eV": 5.128, "outcome": "F comes clear, but would fall back", "after_fs": 129, "steps_calculated": 47, "highest_rise_Å": 2.85, "kinetic_energy_along_the_normal_eV": 0.03, "binding_that_remains_eV": 0.25, "spare_eV": -0.22, "gained_by_changes_of_spin_state_eV": 0.01, "drift_of_the_total_energy_%_of_the_kick": -0.2}, {"kick_eV": 5.41, "outcome": "F leaves", "after_fs": 73, "steps_calculated": 31, "highest_rise_Å": 2.63, "kinetic_energy_along_the_normal_eV": 0.46, "binding_that_remains_eV": 0.32, "spare_eV": 0.09, "gained_by_changes_of_spin_state_eV": 0.02, "drift_of_the_total_energy_%_of_the_kick": 0.8}, {"kick_eV": 7.234, "outcome": "F leaves", "after_fs": 46, "steps_calculated": 31, "highest_rise_Å": 2.76, "kinetic_energy_along_the_normal_eV": 2.36, "binding_that_remains_eV": 0.26, "spare_eV": 2.09, "gained_by_changes_of_spin_state_eV": 0.01, "drift_of_the_total_energy_%_of_the_kick": 0.1}], "the_slowest_flight_that_left": {"about": "In r²SCAN, after the kick of 5.41 eV. The rise, the kinetic energy and the pull are along the normal, for the centre of mass of the kicked atoms with any ligands that hung on them, less any that have broken away. Their moment is that within the PAW spheres, which hold only part of it.", "columns": ["fs", "rise_Å", "kinetic_energy_eV", "the_cell's_potential_energy_eV", "pull_back_eV_per_Å", "moment_μB"], "rows": [[7.73, 0.53, 3.72, 1.68, 3.93, 0.0], [17.74, 1.06, 1.96, 3.31, 2.7, 0.0], [31.65, 1.58, 1.04, 4.14, 1.11, 0.52], [46.77, 2.02, 0.68, 4.51, 0.58, 0.6], [69.65, 2.56, 0.47, 4.76, 0.24, 0.62]], "hardest_pull_eV_per_Å": 4.04, "at_a_rise_of_Å": 0.44, "as_F_comes_clear": {"angle_from_the_normal_deg": 8, "kinetic_energy_of_its_sideways_motion_eV": 0.01, "kinetic_energy_of_the_slab_eV": 0.2, "largest_move_of_an_atom_of_the_slab_Å": 0.45}}, "least_energy_of_a_particle_that_could_give_the_kick": {"about": "By the kinematics of one elastic head-on collision, from the r²SCAN threshold. They hold only for one direct hit from behind the atom, as by an electron that has crossed a thin foil, and aren't thresholds for a plasma's ions.", "an_ion_eV": {"He": 9.26, "Ne": 5.33, "Ar": 6.09, "Kr": 8.83, "Xe": 12.1}, "an_electron_keV": 44.2}, "tests_of_the_method": {"The frozen removal energy in r²SCAN on a Γ-centred 3×3 mesh": {"eV": 4.95, "difference_eV": 0.0, "difference_%": 0.0}}, "structure": {"about": "In Å, with atoms counted from 0.", "cell": [[11.313, 0.0, 0.0], [0.0, 11.313, 0.0], [0.0, 0.0, 25.0]], "symbols": ["Ge", "Ge", "Ge", "Ge", "Ge", "Ge", "Ge", "Ge", "Ge", "Ge", "Ge", "Ge", "Ge", "Ge", "Ge", "Ge", "H", "H", "H", "H", "H", "H", "H", "H", "H", "H", "H", "H", "H", "H", "H", "H", "Ge", "Ge", "Ge", "Ge", "Ge", "Ge", "Ge", "Ge", "Ge", "Ge", "Ge", "Ge", "Ge", "Ge", "Ge", "Ge", "Ge", "Ge", "Ge", "Ge", "F", "F", "F", "F", "F", "F", "Ge", "Ge", "Ge", "Ge", "Ge", "Ge", "Ge", "Ge", "Ge", "Ge", "Ge", "Ge", "Ge", "Ge", "Ge", "Ge", "Ge", "Ge", "Ge", "Ge", "F", "F", "F", "F", "F", "F"], "positions": [[8.485, 5.657, 2.938], [0.0, 8.485, 2.938], [8.485, 0.0, 2.938], [0.0, 2.828, 2.938], [2.828, 5.657, 2.938], [5.657, 8.485, 2.938], [2.828, 0.0, 2.938], [5.657, 2.828, 2.938], [9.899, 4.243, 4.352], [1.414, 7.071, 4.352], [9.899, 9.899, 4.352], [1.414, 1.414, 4.352], [4.243, 4.243, 4.352], [7.071, 7.071, 4.352], [4.243, 9.899, 4.352], [7.071, 1.414, 4.352], [7.63, 4.815, 2.007], [9.34, 6.498, 2.007], [0.842, 9.34, 2.007], [10.472, 7.63, 2.007], [7.648, 10.459, 2.0], [9.322, 0.855, 2.0], [10.459, 1.992, 2.0], [0.855, 3.665, 2.0], [1.992, 4.802, 2.0], [3.665, 6.511, 2.0], [4.802, 7.648, 2.0], [6.511, 9.322, 2.0], [1.974, 10.472, 2.007], [3.683, 0.842, 2.007], [4.815, 1.974, 2.007], [6.498, 3.683, 2.007], [-0.023, 5.679, 5.772], [2.833, 8.481, 5.757], [11.316, -0.002, 5.757], [2.848, 2.809, 5.771], [1.413, 4.244, 7.119], [4.246, 7.068, 7.164], [1.419, 9.897, 7.167], [4.241, 1.416, 7.269], [2.808, 5.636, 8.541], [5.679, 8.506, 8.542], [2.787, -0.041, 8.657], [5.699, 2.871, 8.655], [4.253, 4.315, 10.019], [7.0, 7.062, 10.021], [4.235, 9.829, 10.019], [7.142, 1.424, 10.017], [5.13, 6.184, 11.313], [8.488, 8.486, 11.303], [5.672, -0.012, 11.304], [9.01, 2.304, 11.309], [5.564, 5.746, 12.954], [8.564, 2.741, 12.947], [7.077, 9.904, 11.512], [2.918, 2.738, 13.032], [5.571, 0.087, 13.031], [4.245, 1.416, 11.196], [-5.68, 0.023, 5.772], [-2.823, 2.824, 5.757], [5.66, -5.659, 5.757], [-2.809, -2.848, 5.771], [-4.244, -1.413, 7.119], [-1.41, 1.411, 7.164], [-4.238, 4.241, 7.167], [-1.416, -4.24, 7.269], [-2.849, -0.021, 8.541], [0.022, 2.849, 8.542], [-2.869, -5.698, 8.657], [0.042, -2.786, 8.655], [-1.404, -1.342, 10.019], [1.343, 1.406, 10.021], [-1.422, 4.172, 10.019], [1.486, -4.233, 10.017], [-0.527, 0.527, 11.313], [2.831, 2.829, 11.303], [0.015, -5.669, 11.304], [3.353, -3.353, 11.309], [-0.093, 0.089, 12.954], [2.907, -2.915, 12.947], [1.421, 4.247, 11.512], [-2.739, -2.918, 13.032], [-0.086, -5.57, 13.031], [-1.411, -4.241, 11.196]], "held_atoms": [0, 1, 2, 3, 4, 5, 6, 7, 8, 9, 10, 11, 12, 13, 14, 15, 16, 17, 18, 19, 20, 21, 22, 23, 24, 25, 26, 27, 28, 29, 30, 31], "kicked_atoms": [55], "direction_of_the_kick": [0, 0, 1], "moves_of_over_0.2_Å_by_the_end_of_the_trial_at_5.41_eV": {"F 55": [-0.09, 0.1, 2.63], "Ge 75": [0.01, -0.01, 0.45]}}, "run_times": ["r²SCAN relaxation in VASP (84 atoms): 1,109 s on 32 vCPUs (AMD EPYC).", "single point in VASP (r²SCAN), 7 runs (83 to 84 atoms): 135 to 596 s each on 32 vCPUs (AMD EPYC, Intel Xeon).", "single points of a free atom or molecule in VASP, in several spin states (r²SCAN) (1 atoms): 45 s on 16 vCPUs (AMD EPYC).", "a leg of a r²SCAN trajectory in VASP, 7 runs (84 atoms): 1,019 to 5,180 s each on 32 vCPUs (AMD EPYC, Intel Xeon).", "single points in VASP (r²SCAN, r²SCAN+rVV10, PBEsol, RPBE), 2 runs (83 to 84 atoms): 144 to 278 s each on 32 vCPUs (AMD EPYC).", "single points of a free atom or molecule in VASP, in several spin states (r²SCAN, r²SCAN+rVV10, PBEsol, RPBE) (1 atoms): 59 s on 16 vCPUs (AMD EPYC).", "r²SCAN single point in VASP, with Bader's charges by critic2 (84 atoms): 127 s on 32 vCPUs (AMD EPYC).", "single points in VASP (r²SCAN, HSE06), 2 runs (83 to 84 atoms): 1,798 to 1,830 s each on 32 vCPUs (AMD EPYC, Intel Xeon).", "single points of a free atom or molecule in VASP, in several spin states (r²SCAN, HSE06) (1 atoms): 47 s on 16 vCPUs (AMD EPYC)."]}